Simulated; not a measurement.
{"material": "amorphous Si₈₁Y₁₉ oxynitride with 77% N", "family": "silicate glasses and oxynitrides", "design": {"base": "Si", "second": "Y", "second_percent": 19, "third": null, "third_percent": 0, "fourth": null, "fourth_percent": 0, "nitrogen": 77}, "nominal_atomic_percent": {"N": 44.59, "O": 13.32, "Si": 34.1, "Y": 8.0}, "method": "One cell of this glass, which learned potentials quenched from the melt and DFT then relaxed. One cell's values scatter about the glass's. Springs kept the hot anions from pairing. So fast a quench leaves more disorder than a real glass has, and the composition may really crystallise or unmix. VASP then calculated the cells in r²SCAN+rVV10 at one k-point, without spin. A cell counts as relaxed if no force is over 0.15 eV/Å. A learned potential proposes how the ions follow a strain or a field, and directions in which it slides are pinned. That can leave one cell's modulus a fifth too high. The moduli are Voigt's averages, an upper bound. Neighbours are counted within 1.32 times the cation's usual distance to its three nearest anions, and their means are over the cations. The mean bond length averages each kind of bond's median. The formation energy is from the elements' crystals and molecules, whose runs had their own cutoff and k-meshes, with no correction. The electrons' responses are plain r²SCAN's. The spectrum is of independent electrons on a finer mesh, with the empty bands raised by HSE06's shift. Tauc's line is fitted where α is 30,000 to 200,000 per cm, and no gap is given where it ends well below the cells' lowest transitions. The index is at 633 nm, from ε∞ in a finite field, with that spectrum's dispersion.", "check_against_measurements": {"summary": "Against measurements on dense films and bulk glasses of oxides and oxynitrides, this method's mean error, and its root-mean-square error in a change, were: density 1% low and 5% (45 cases); Young's modulus 18% low and 21% (29 cases); index 1% high and 3% (34 cases); dielectric constant κ 3% low and 37% (76 cases); Tauc gap 13% low and 23% (31 cases, and 1 with no value). Over amorphous materials of all sorts, they were 1% high and 2% for 50 bond lengths, and 1% high and 13% for 53 coordination numbers. No formation energy or thermal conductivity was compared.", "properties": {"density": {"bar": "met", "least_change_taken_as_resolved": "12%"}, "Young's modulus": {"bar": "missed, with an error in a change of 21% (23% among films), against a bar of 11% and 64% for predicting no change", "least_change_taken_as_resolved": "26%"}, "refractive index": {"bar": "missed, with an error in a change of 4.1% among films, against a bar of 3.5% and 19% for predicting no change", "least_change_taken_as_resolved": "7%"}, "dielectric constant κ": {"bar": "missed, with an error in a change of 37% (45% among films), against a bar of 15% and 90% for predicting no change", "least_change_taken_as_resolved": "45%"}, "Tauc gap": {"bar": "missed, with an error in a change of 23%, against a bar of 9% and 39% for predicting no change", "least_change_taken_as_resolved": "26%"}, "mean bond length": {"bar": "missed, with an error in a change of 2.7% among films, against a bar of 2% and 22% for predicting no change", "least_change_taken_as_resolved": "4%"}, "mean coordination number": {"bar": "missed, with an error in a change of 13% (15% among films), against a bar of 10% and 69% for predicting no change", "least_change_taken_as_resolved": "17%"}}}, "atoms_in_the_cell": {"N": 44, "O": 14, "Si": 34, "Y": 8}, "density_g_per_cm3": 3.487, "youngs_modulus_gpa": 166.47, "mean_coordination": 4.333, "mean_bond_length_angstrom": 1.891, "formation_energy_ev_per_atom": -1.614, "static_dielectric_constant": 10.772, "refractive_index": 2.037, "tauc_gap_ev": 4.042, "bulk_modulus_gpa": 127.957, "shear_modulus_gpa": 64.867, "electronic_dielectric_constant": 4.01, "hse06_gap_between_levels_at_gamma_ev": 3.65, "failures": [], "structure_from_the_learned_potential": {"cubic_cell_side_angstrom": 10.607, "positions_angstrom": {"N": [[8.845, 8.262, 5.098], [0.522, 1.469, 4.854], [2.878, 1.348, 2.152], [4.249, 4.484, 2.547], [2.665, 9.887, 8.838], [9.539, 10.311, 8.794], [6.913, 2.315, 2.576], [6.604, 10.055, 2.3], [3.957, 6.108, 0.108], [4.205, 7.642, 8.813], [0.374, 3.815, 9.658], [5.978, 8.062, 4.96], [9.662, 1.433, 0.514], [2.308, 8.433, 3.522], [4.25, 10.002, 3.464], [9.056, 0.095, 3.485], [9.184, 6.382, 0.395], [7.8, 7.646, 2.57], [0.912, 7.236, 5.09], [3.102, 1.144, 5.377], [6.191, 0.207, 10.247], [1.237, 9.756, 6.169], [4.624, 2.307, 4.047], [9.683, 7.126, 7.466], [2.674, 3.999, 5.669], [1.637, 7.379, 9.766], [8.292, 3.86, 10.434], [3.494, 8.388, 6.233], [6.13, 8.104, 0.339], [4.657, 3.266, 0.19], [8.796, 4.631, 2.566], [1.564, 5.895, 2.529], [8.881, 2.643, 4.541], [6.446, 5.509, 1.316], [1.553, 1.656, 7.649], [4.713, 5.796, 6.412], [8.645, 9.315, 0.6], [10.286, 8.096, 2.572], [4.361, 1.673, 8.576], [6.651, 0.13, 4.727], [9.433, 2.425, 8.37], [7.12, 0.934, 7.815], [3.301, 4.531, 8.538], [3.412, 8.81, 0.803]], "O": [[5.9, 4.107, 8.553], [2.234, 6.355, 7.477], [2.347, 1.659, 10.233], [6.594, 4.255, 4.067], [0.238, 4.146, 7.067], [2.255, 3.833, 1.013], [1.511, 3.354, 3.255], [9.498, 5.657, 5.196], [5.14, 3.205, 6.372], [9.107, 0.444, 6.333], [0.721, 9.775, 0.166], [4.915, 7.588, 2.603], [5.2, 9.838, 7.73], [7.316, 5.105, 6.627]], "Si": [[2.092, 8.953, 10.336], [7.337, 0.661, 3.254], [2.731, 1.047, 8.772], [8.777, 0.941, 7.923], [3.648, 0.977, 3.665], [6.324, 7.2, 1.768], [3.062, 5.07, 6.888], [2.452, 4.474, 2.559], [5.454, 3.428, 3.236], [6.877, 9.64, 0.632], [5.749, 0.552, 8.633], [9.759, 10.424, 10.46], [3.629, 8.73, 2.511], [5.816, 9.539, 3.869], [0.486, 2.964, 8.142], [3.121, 2.409, 0.845], [4.529, 7.736, 10.498], [8.218, 5.083, 1.029], [9.043, 8.871, 3.55], [1.559, 0.808, 6.025], [4.818, 4.925, 0.944], [4.758, 7.354, 5.824], [2.026, 8.575, 5.28], [8.009, 3.44, 3.401], [1.042, 7.276, 3.328], [9.627, 2.832, 10.09], [3.797, 8.977, 7.859], [9.494, 1.127, 4.896], [4.485, 3.383, 9.027], [5.856, 4.55, 6.939], [9.952, 7.122, 5.816], [9.079, 7.787, 1.322], [3.007, 6.337, 9.047], [3.803, 2.737, 5.497]], "Y": [[0.367, 8.76, 8.066], [7.3, 9.591, 6.441], [7.604, 6.228, 4.448], [0.77, 5.628, 0.369], [6.836, 2.225, 0.317], [0.592, 1.479, 2.473], [9.045, 5.103, 8.094], [0.314, 3.975, 4.922]]}}, "structure_relaxed_by_dft": {"cubic_cell_side_angstrom": 10.608, "positions_angstrom": {"N": [[8.85, 8.274, 5.094], [0.525, 1.475, 4.866], [2.875, 1.349, 2.165], [4.261, 4.479, 2.549], [2.675, 9.888, 8.84], [9.501, 10.308, 8.782], [6.928, 2.31, 2.595], [6.612, 10.055, 2.295], [3.976, 6.1, 0.094], [4.201, 7.644, 8.811], [0.372, 3.796, 9.684], [5.976, 8.058, 4.961], [9.635, 1.421, 0.505], [2.319, 8.432, 3.528], [4.26, 10.004, 3.45], [9.061, 0.101, 3.488], [9.194, 6.371, 0.381], [7.807, 7.644, 2.558], [0.902, 7.235, 5.078], [3.103, 1.141, 5.381], [6.188, 0.199, 10.241], [1.226, 9.753, 6.181], [4.643, 2.302, 4.059], [9.674, 7.133, 7.467], [2.675, 3.997, 5.669], [1.641, 7.366, 9.765], [8.275, 3.85, 10.429], [3.491, 8.391, 6.235], [6.14, 8.091, 0.329], [4.649, 3.263, 0.194], [8.817, 4.619, 2.549], [1.587, 5.92, 2.499], [8.89, 2.66, 4.556], [6.455, 5.507, 1.306], [1.551, 1.653, 7.656], [4.706, 5.793, 6.419], [8.642, 9.301, 0.592], [10.29, 8.096, 2.568], [4.352, 1.674, 8.577], [6.656, 0.118, 4.731], [9.44, 2.421, 8.367], [7.103, 0.969, 7.802], [3.292, 4.536, 8.55], [3.412, 8.801, 0.797]], "O": [[5.895, 4.111, 8.558], [2.235, 6.358, 7.475], [2.343, 1.653, 10.242], [6.611, 4.271, 4.058], [0.243, 4.164, 7.09], [2.259, 3.83, 1.02], [1.51, 3.387, 3.268], [9.48, 5.664, 5.196], [5.138, 3.21, 6.381], [9.094, 0.451, 6.327], [0.698, 9.742, 0.118], [4.923, 7.592, 2.596], [5.203, 9.838, 7.731], [7.308, 5.133, 6.639]], "Si": [[2.093, 8.944, 10.326], [7.347, 0.65, 3.261], [2.725, 1.045, 8.776], [8.76, 0.953, 7.914], [3.662, 0.973, 3.678], [6.33, 7.195, 1.766], [3.058, 5.067, 6.888], [2.468, 4.492, 2.563], [5.47, 3.42, 3.244], [6.877, 9.631, 0.624], [5.742, 0.557, 8.626], [9.737, 10.416, 10.449], [3.632, 8.734, 2.506], [5.818, 9.53, 3.874], [0.492, 2.966, 8.157], [3.124, 2.403, 0.851], [4.538, 7.731, 10.494], [8.222, 5.075, 1.023], [9.047, 8.878, 3.543], [1.56, 0.805, 6.033], [4.825, 4.924, 0.945], [4.745, 7.349, 5.811], [2.02, 8.572, 5.286], [8.027, 3.443, 3.405], [1.05, 7.284, 3.319], [9.615, 2.825, 10.088], [3.799, 8.977, 7.853], [9.495, 1.137, 4.897], [4.477, 3.382, 9.03], [5.849, 4.557, 6.943], [9.95, 7.128, 5.812], [9.084, 7.778, 1.315], [3.014, 6.336, 9.042], [3.807, 2.732, 5.502]], "Y": [[0.349, 8.756, 8.086], [7.307, 9.583, 6.454], [7.585, 6.249, 4.466], [0.782, 5.609, 0.349], [6.835, 2.208, 0.33], [0.597, 1.526, 2.487], [9.025, 5.121, 8.122], [0.32, 3.993, 4.95]]}}, "run_times": ["melt and quench on the learned potential PET-MAD-S 1.6 (with VASP's single points, to correct its pressure), 6 runs (100 to 102 atoms): 5,877 to 6,964 s each on 4 vCPUs (AMD EPYC).", "r²SCAN+rVV10 relaxation in VASP, 6 runs (100 to 102 atoms): 246 to 10,590 s each on 16 vCPUs (AMD EPYC).", "r²SCAN response to a field in VASP, with no result: 817 s on 16 vCPUs (AMD EPYC).", "r²SCAN+rVV10 elastic constants in VASP, 6 runs (100 to 102 atoms): 525 to 10,661 s each on 16 vCPUs (AMD EPYC, Intel Xeon).", "HSE06 levels in VASP, 4 runs (100 to 102 atoms): 175 to 1,946 s each on 16 vCPUs (AMD EPYC).", "r²SCAN optical spectrum in VASP, 4 runs (100 to 102 atoms): 396 to 1,347 s each on 16 vCPUs (AMD EPYC).", "r²SCAN response to a field in VASP, 3 runs (100 to 102 atoms): 668 to 1,153 s each on 16 vCPUs (AMD EPYC, Intel Xeon).", "r²SCAN+rVV10 force constants in VASP, 3 runs (100 to 102 atoms): 470 to 1,058 s each on 16 vCPUs (AMD EPYC)."]}